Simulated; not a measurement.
{"formula": "Bi4ZnO9", "space_group": "P2/c", "property": "effective masses", "method": {"name": "r²SCAN without spin–orbit coupling or phonons, as the bare bands' conductivity masses, averaged over each edge's carriers at 300 K", "program": "The DFT code and BoltzTraP2 26.3.1", "known_error": "We have no test on bands as narrow as its holes', whose masses depend strongly on the functional, and whose real carriers often hop as small polarons, while in our tests the electrons' masses of 12 semiconductors were 8% off HSE06's."}, "notes": ["A carrier's mass is the harmonic mean over directions.", "The distance to the next band is the least at one k-point, among the states within 0.1 eV of the edge.", "Spin–orbit coupling on its heavy atoms can change the masses markedly.", "Coordinates of k are in the reciprocal axes of the conventional cell.", "The remaining notes are on the crystal's structure and ground state.", "The gap of an oxide of Zn, Cd, In or tetravalent Sn in r²SCAN is often half the real one."], "caution": "Some of these results are doubtful; see the notes after them.", "values": {"electron_mass_mₑ": 1.4, "electron_masses_by_direction_mₑ": {"at 13° from the normal to the bc plane": 0.78, "along b": 1.5, "at 13° from c": 4.1}, "electron_density_of_states_mass_mₑ": 2.2, "effective_density_of_conduction_states_at_300_K_per_cm3": 8.4e+19, "conduction_bottom_at": "near k = (0.37, 0.5, −0.78)", "distance_to_the_next_conduction_band_eV": 0.31, "hole_mass_mₑ": 4.7, "hole_masses_by_direction_mₑ": {"along b": 2.8, "at 12° from [101]": 4.6, "at 10° from [10−1]": 17}, "hole_density_of_states_mass_mₑ": 9.9, "effective_density_of_valence_states_at_300_K_per_cm3": 7.9e+20, "valence_top_at": "near k = (0.37, 0.5, −0.78)", "distance_to_the_next_valence_band_eV": 0.0}, "structure": {"cell": {"a": 8.087, "b": 5.69, "c": 11.118, "beta": 128.01}, "sites": [["Bi", "4g", 0.2049, 0.1856, 0.0628], ["Bi", "4g", 0.3701, 0.283, 0.849], ["Zn", "2e", 0, 0.2103, 0.25], ["O", "2f", 0.5, 0.0515, 0.25], ["O", "4g", 0.1212, 0.1452, 0.612], ["O", "4g", 0.1686, 0.3785, 0.2038], ["O", "4g", 0.2407, 0.0016, 0.4136], ["O", "4g", 0.3097, 0.4537, -0.0009]], "relaxed_in": "r²SCAN", "starting_structure": "a calculated one from the Alexandria database"}, "ground_state": {"method": "r²SCAN", "program": "dft", "energy_above_hull_meV_per_atom": 64, "magnetic_order": "none"}, "notes_on_the_results": {"notes": ["HSE06 puts the conduction bottom at zone-boundary point k = (0.5, 0.5, 0), so the electrons' masses may differ from these.", "HSE06 puts the valence top at zone-boundary point k = (0.5, 0.5, 0), so the holes' masses may differ from these."]}, "run_times": {"this_property": ["r²SCAN single point with band energies, 6 runs (28 atoms, 24 k-points): from 14 s (bands at 40 k-points) to 53 s (bands at 320 k-points) on 16 vCPUs (AMD EPYC), summing to 3.5 min.", "r²SCAN single point with band energies (28 atoms, 24 k-points, bands at 2 k-points): 15 s on 4 vCPUs (AMD EPYC).", "BoltzTraP2, band interpolation and Boltzmann transport (28 atoms, 6 bands, 702 irreducible k-points): 23 s on 4 vCPUs (AMD EPYC).", "Together these used 59 vCPU-minutes."]}}